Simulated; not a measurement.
{"formula": "Pt8Zn2Sn", "space_group": "C2/m", "property": "relaxed structure and formation energy", "method": {"name": "r²SCAN", "program": "our DFT code", "known_error": "On alloys and other crystals with few anions or none in our tests, it missed measured formation enthalpies by 0.05 eV per atom and volumes by 1.5% on average. Its competing phases and elements may have used any of our builds. Put on one zero, their energies agreed within 0.13 meV per atom in nine of ten, but about one magnetic run in fifty ended in another state."}, "notes": ["A learned potential took the relaxation's first steps, and DFT finished it. No distortion of lower symmetry was looked for, except any that an order of spins or orbitals brings, so the crystal may be unstable against one.", "The values with spin–orbit coupling rest on a further run, with no atom moved. All the others leave it out. In our tests on six compounds, our DFT code and VASP differed by 0.01 eV per atom on average in the coupling's effect on the formation energy.", "The hull is built from a list of measured and predicted phases of these elements, in the same method. Most of those were relaxed by a learned potential and then loosely by DFT, which in a few left the potential's cell as it was.", "In our tests the cohesive energies of 22 transition metals missed by 0.4 eV per atom on average, and a compound carries its elements' errors in proportion.", "The states at the Fermi level are averaged over about 0.1 eV.", "A label such as Pt1 counts that element's sites, in the structure's order.", "The formation energy is relative to fcc Pt, hcp Zn and grey Sn.", "Our list of phases has no other structure of this formula, so none was compared.", "r²SCAN puts grey tin, the reference for Sn, about 0.1 eV per atom too far below white tin, the metal (against the real difference in Mehl et al., arXiv:2010.07168). So a metal's formation energy can be about 0.1 eV too high for each Sn atom, as our fit to measured intermetallics also finds, with a wide scatter. That changes its energy above the hull only where elemental Sn is a competing phase."], "structure": {"cell": {"a": 14.008, "b": 4.039, "c": 6.217, "beta": 105.97}, "sites": [["Pt", "4i", 0.0972, 0, 0.4632], ["Pt", "4i", 0.1811, 0, 0.9239], ["Pt", "4i", 0.3527, 0, 0.7908], ["Pt", "4i", 0.4534, 0, 0.275], ["Zn", "4i", 0.2756, 0, 0.3547], ["Sn", "2a", 0, 0, 0]], "relaxed_in": "r²SCAN", "before_relaxation": {"source": "a calculated one from the Alexandria database", "space_group": "C2/m", "cell": {"a": 14.154, "b": 4.063, "c": 6.277, "beta": 105.7}, "sites": [["Pt", "4i", 0.0964, 0, 0.4629], ["Pt", "4i", 0.1812, 0, 0.9233], ["Pt", "4i", 0.353, 0, 0.7915], ["Pt", "4i", 0.4537, 0, 0.2753], ["Zn", "4i", 0.2756, 0, 0.3548], ["Sn", "2a", 0, 0, 0]]}}, "values": {"formation_energy_eV_per_atom": -0.332, "energy_above_hull_meV_per_atom": 71, "cohesive_energy_eV_per_atom": 5.03, "band_gap_eV": 0.0, "states_at_fermi_level_per_eV_per_atom": 0.6, "unenhanced_sommerfeld_coefficient_mJ_per_K2_per_mol_of_atoms": 1.42, "density_g_per_cm3": 17.78, "volume_Å3_per_atom": 15.37, "magnetic_order": "none", "formation_energy_with_spin_orbit_eV_per_atom": -0.304, "band_gap_with_spin_orbit_eV": 0.0, "states_at_fermi_level_with_spin_orbit_per_eV_per_atom": 0.55, "dimensions_of_bonding": 3, "is_polar": false, "nearest_neighbours_Å": {"Pt–Zn": 2.63, "Pt–Sn": 2.71}, "neighbours": {"Pt1": "3 Zn (2 at 2.73 and 1 at 2.76 Å), 8 Pt at 2.77 to 2.88 Å and 1 Sn at 2.83 Å [cuboctahedron]", "Pt2": "3 Zn (1 at 2.64 and 2 at 2.83 Å), 1 Sn at 2.71 Å and 8 Pt at 2.75 to 2.81 Å [cuboctahedron]", "Pt3": "3 Zn (1 at 2.63 and 2 at 2.69 Å), 7 Pt at 2.75 to 2.95 Å and 2 Sn at 2.92 Å [cuboctahedron]", "Pt4": "1 Zn at 2.67 Å, 9 Pt at 2.74 to 2.95 Å and 2 Sn at 2.84 Å [cuboctahedron]", "Zn": "10 Pt at 2.63 to 2.83 Å and 2 Zn at 2.93 Å [cuboctahedron]", "Sn": "12 Pt at 2.71 to 2.92 Å [cuboctahedron]"}, "shortest_distances_of_other_pairs_Å": {"Zn–Sn": 3.88}, "lowest_mixture_of_other_formulas": [{"formula": "Pt9ZnSn2", "space_group": "P4/mmm", "share_of_atoms": 0.545, "formation_energy_eV_per_atom": -0.39, "structure_is_from": "Alexandria"}, {"formula": "Pt3Zn", "space_group": "Pm-3m", "share_of_atoms": 0.364, "formation_energy_eV_per_atom": -0.364, "structure_is_from": "the Materials Project"}, {"formula": "PtZn", "space_group": "P4/mmm", "share_of_atoms": 0.091, "formation_energy_eV_per_atom": -0.632, "structure_is_from": "the Materials Project"}], "energy_above_that_mixture_meV_per_atom": 71}, "notes_on_the_results": {"notes": ["No lower state came from starting with parallel spins."]}, "run_times": {"relaxation_and_ground_state": ["The learned potential PET-MAD, first guess at the structure, which DFT may not use (11 atoms): 15 s on 4 vCPUs (AMD EPYC).", "Our DFT code, r²SCAN single point, 2 runs (11 atoms): 18 s (200 k-points, light settings) and 31 s (72 k-points, spin-polarised) on 4 vCPUs (Intel Xeon).", "Our DFT code, r²SCAN single point, 3 runs (11 atoms): from 10 s (200 k-points, spin-polarised, light settings) to 19 s (576 k-points) on 16 vCPUs (Intel Xeon), summing to 43 s.", "Our DFT code, r²SCAN relaxation (11 atoms, 243 k-points, 6 steps): 22 s on 16 vCPUs (Intel Xeon).", "Our DFT code, r²SCAN single point with band energies (11 atoms, 315 k-points, bands at 348 k-points): 17 s on 16 vCPUs (AMD EPYC).", "Our DFT code, r²SCAN single point with density of states (11 atoms, 135 k-points, 1,080-point k-mesh for the density of states): 11 s on 16 vCPUs (Intel Xeon).", "Our DFT code, r²SCAN+SOC single point with density of states (11 atoms, 135 k-points, 1,080-point k-mesh for the density of states): 38 s on 16 vCPUs (AMD EPYC).", "Together these used 39 vCPU-minutes."]}}